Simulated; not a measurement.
{"formula": "K2PmErTe4", "space_group": "P2/m", "property": "effective masses", "method": {"name": "r²SCAN+rVV10 without spin–orbit coupling or phonons, as the bare bands' conductivity masses, averaged over each edge's carriers at 300 K", "program": "Our DFT code and BoltzTraP2 26.3.1", "known_error": "We have no test with 4f electrons in the core, and in our tests against HSE06 with spin–orbit coupling, r²SCAN's mean masses were 8% off for the electrons of 12 semiconductors and 13% off for the holes of nine, which were mostly too light."}, "notes": ["A carrier's mass is the harmonic mean over directions.", "The distance to the next band is the least at one k-point, among the states within 0.1 eV of the edge.", "Spin–orbit coupling on its heavy atoms can change the masses markedly.", "Real 4f levels, which are left out, can lie within the gap, and then take the place of a band edge.", "Spin–orbit coupling splits a degenerate valence top, and can make the holes' density-of-states mass lighter.", "Coordinates of k are in the reciprocal axes of the conventional cell.", "The remaining notes are on the crystal's structure and ground state.", "Pm and Er are calculated as trivalent, with their 4f electrons held in the core, so those moments and levels are left out. Their PAW files are pslibrary's, regenerated with an added f projector that was set by agreement with VASP.", "The gap in r²SCAN+rVV10 is typically 20 to 30% too narrow, by our tests.", "With spin–orbit coupling a gap in r²SCAN+rVV10 is usually too narrow, so it needn't be nearer the real one than the gap without.", "The ground state's values with spin–orbit coupling are our DFT code's without it, plus the changes that VASP finds in r²SCAN, since our DFT code can't add it with our PAW files that hold 4f electrons in the core."], "caution": "The crystal's structure or ground state is in some doubt; see the notes after the results.", "values": {"electron_mass_mₑ": 0.51, "electron_masses_by_direction_mₑ": {"along b": 0.41, "at 2° from a": 0.47, "at 2° from the normal to the ab plane": 0.79}, "electron_density_of_states_mass_mₑ": 0.99, "effective_density_of_conduction_states_at_300_K_per_cm3": 2.5e+19, "conduction_bottom_at": "zone-boundary point k = (0.5, 0.5, −0.5)", "distance_to_the_next_conduction_band_eV": 0.03, "hole_mass_mₑ": 0.52, "hole_masses_by_direction_mₑ": {"along a": 0.37, "along b": 0.37, "normal to the ab plane": 2.1}, "hole_density_of_states_mass_mₑ": 1.0, "effective_density_of_valence_states_at_300_K_per_cm3": 2.5e+19, "valence_top_at": "Γ", "distance_to_the_next_valence_band_eV": 0.0}, "structure": {"cell": {"a": 7.777, "b": 4.487, "c": 8.509, "beta": 107.72}, "sites": [["K", "1a", 0, 0, 0], ["K", "1e", 0.5, 0.5, 0], ["Pm", "1f", 0, 0.5, 0.5], ["Er", "1g", 0.5, 0, 0.5], ["Te", "2m", 0.2457, 0, 0.7151], ["Te", "2n", 0.2701, 0.5, 0.2888]], "relaxed_in": "r²SCAN+rVV10", "starting_structure": "a calculated one from the Alexandria database"}, "ground_state": {"method": "r²SCAN+rVV10", "program": "our DFT code", "energy_above_hull_meV_per_atom": 3, "magnetic_order_without_4f_moments": "none"}, "notes_on_the_results": {"notes": ["The conduction band comes within 0.02 eV of its bottom at Γ too.", "Two bands meet at the valence top, to within 5 meV.", "The remaining notes are on the crystal's structure and ground state.", "The ground state's band edges weren't searched for again with spin–orbit coupling, so its gap with that may be too wide."]}, "run_times": {"this_property": ["Our DFT code, r²SCAN+rVV10 single point with band energies, 6 runs (8 atoms, 32 k-points): from 7 s (bands at 63 k-points) to 15 s (bands at 284 k-points) on 16 vCPUs, summing to 57 s.", "BoltzTraP2, band interpolation and Boltzmann transport (8 atoms, 5 bands, 642 irreducible k-points): 30 s on 4 vCPUs (AMD EPYC).", "Together these used 17 vCPU-minutes."]}}